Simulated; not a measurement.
{"formula": "Ca4AuInPb2", "space_group": "R-3m", "property": "plasma frequency and Fermi velocity", "method": {"name": "r²SCAN", "program": "The DFT code and BoltzTraP2 26.3.1", "known_error": "In our tests on 28 metals, its plasma frequencies missed the measured ones by 13% in the median and were mostly too high, most of all in the magnets Fe and FeSn, at 1.7 and 2.6 times the measured."}, "notes": ["BoltzTraP2 interpolated the bands from 16243 irreducible k-points. The sums over the Fermi surface are at 300 K, without spin–orbit coupling. The plasma frequency is Drude's, unscreened. All electrons are taken to have one mean free path λ, which isn't calculated. Correlations that make electrons heavier are left out."], "caution": "Some of these results are doubtful; see the notes after them.", "values": {"plasma_frequency_eV": 1.33, "rms_fermi_velocity_1e5_m_per_s": 4.45, "resistivity_times_mean_free_path_1e-16_ohm_m2": 143, "lowest_plasma_frequency_eV": 1.24, "highest_plasma_frequency_eV": 1.37, "resistivity_times_mean_free_path_along_best_axis_1e-16_ohm_m2": 136, "resistivity_times_mean_free_path_along_worst_axis_1e-16_ohm_m2": 159}, "structure": {"cell": {"a": 5.409, "c": 26.416}, "sites": [["Ca", "6c", 0, 0, 0.1188], ["Ca", "6c", 0, 0, 0.3702], ["Au", "3a", 0, 0, 0], ["In", "3b", 0, 0, 0.5], ["Pb", "6c", 0, 0, 0.2458]], "relaxed_in": "r²SCAN", "starting_structure": "a calculated one from the Alexandria database"}, "ground_state": {"method": "r²SCAN", "program": "dft", "energy_above_hull_meV_per_atom": 22, "magnetic_order": "none"}, "notes_on_the_results": {"notes": ["The plasma frequency is 1.37 eV in the ab plane and 1.24 along c, with a root mean square of 1.33. On their own k-mesh, these sums have 0.095 states per eV and atom at the Fermi level.", "The resistivity times λ is 136 × 10⁻¹⁶ Ω m² in the ab plane and 159 along c, with a harmonic mean of 143.", "In this method it has few carriers, whose number rests on a slight overlap of the bands, so these figures are only rough.", "The remaining notes are on the crystal's structure and ground state.", "The ground state's bands, in r²SCAN, touch or overlap only slightly, and that functional can close a real gap.", "Spin–orbit coupling takes the ground state's density of states at the Fermi level from 0.12 to 0.15 per eV per atom."]}, "run_times": {"this_property": ["r²SCAN single point with band energies (8 atoms, 242 k-points, bands at 48 k-points): 17 s on 4 vCPUs (Intel Xeon).", "r²SCAN single point with band energies, 20 runs (8 atoms, 242 k-points): from 9 s (bands at 98 k-points) to 1.9 min (bands at 2,321 k-points) on 16 vCPUs, summing to 15 min.", "BoltzTraP2, band interpolation and Boltzmann transport, 5 runs (8 atoms, 5 bands): from 5 s (48 irreducible k-points) to 32 s (1,794 irreducible k-points) on 4 vCPUs (Intel Xeon), summing to 59 s.", "BoltzTraP2, band interpolation and Boltzmann transport, 2 runs (8 atoms, 5 bands): 1.8 min (5,538 irreducible k-points) and 22 min (16,243 irreducible k-points) on 32 vCPUs.", "Together these used 17 vCPU-hours."]}}